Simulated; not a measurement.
{"formula": "Sb8Se3S9", "space_group": "P-1", "property": "point defect", "of": {"defect": "N on Se's site", "site": ["Se", "2i", 0.2711, 0.3048, 0.2863]}, "method": {"name": "HSE06 supercell at one k-point, with the atoms held where r²SCAN+rVV10 left them after a search in PBEsol, and corrected for its size", "program": "VASP 6.6.1, with our DFT code for the band gap and the permittivities, and pydefect 0.10.1 for the correction", "known_error": "Only two deep acceptors' levels were checked, which were 0.06 and 0.13 eV deeper than measured."}, "notes": ["Charges from +1 to −1 were calculated, in a supercell of 80 atoms whose images lie 12.2 Å apart. There, at one mean-value k-point, away from Γ, VASP relaxed nine defect structures with PBEsol, and then, with r²SCAN+rVV10, the best at each charge that the defect held. A relaxation stops, often at its first step in the second functional, once it is predicted to gain under 4 meV more in the first or 8 meV in the second, and that gain is counted. One that runs out of steps may have up to 50 meV left. The size correction (after Kumagai and Oba) uses a static permittivity of 12 to 106 by axis. Of three sites it is on the one that is lowest at a charge of −1, by 0.03 and 0.10 eV in PBEsol. Its other charges were started only there, and on another site its levels may differ.", "Only the nearest neighbours are listed, so longer bonds may be left out.", "The remaining notes are on the crystal's structure and ground state.", "The gap in r²SCAN+rVV10 is typically 20 to 30% too narrow, by our tests."], "caution": "Some of these results are doubtful; see the notes after them.", "values": {"host_band_gap_eV": 1.68, "stable_charges": null, "transition_levels": [{"charges": "+1/-1", "above_valence_band_eV": null, "below_conduction_band_eV": null}]}, "structure": {"cell": {"a": 7.746, "b": 11.295, "c": 12.222, "alpha": 90.31, "beta": 108.35, "gamma": 90}, "sites": [["Sb", "2i", 0.0511, 0.4671, 0.3536], ["Sb", "2i", 0.113, 0.3342, 0.9701], ["Sb", "2i", 0.1396, 0.8228, 0.5312], ["Sb", "2i", 0.2049, 0.96, 0.1508], ["Sb", "2i", 0.3083, 0.0334, 0.8532], ["Sb", "2i", 0.3606, 0.168, 0.473], ["Sb", "2i", 0.3928, 0.6721, 0.0293], ["Sb", "2i", 0.4448, 0.5336, 0.6462], ["Se", "2i", 0.0186, 0.1958, 0.7832], ["Se", "2i", 0.0961, 0.8691, 0.944], ["Se", "2i", 0.2711, 0.3048, 0.2863], ["S", "2i", 0.0633, 0.0613, 0.3783], ["S", "2i", 0.1461, 0.3757, 0.5458], ["S", "2i", 0.187, 0.5591, 0.1204], ["S", "2i", 0.2284, 0.6893, 0.7044], ["S", "2i", 0.3143, 0.4431, 0.8739], ["S", "2i", 0.3492, 0.6203, 0.4515], ["S", "2i", 0.3983, 0.1231, 0.0468], ["S", "2i", 0.4345, 0.9414, 0.6212], ["S", "2i", 0.4776, 0.8063, 0.2051]], "relaxed_in": "r²SCAN+rVV10", "starting_structure": "an ordered model of a disordered alloy, made by putting other elements into a structure from the Materials Project or the Crystallography Open Database and relaxing it with the learned potential PET-OMat"}, "ground_state": {"method": "r²SCAN+rVV10", "program": "our DFT code", "energy_above_hull_meV_per_atom": 4, "magnetic_order": "none"}, "notes_on_the_results": {"notes": ["VASP then ran HSE06 on two of the defect's structures and on the perfect cell, with the atoms held. Those are the states that were stable in r²SCAN or might become so, and the hybrid hasn't tested any other charge. The valence-band top is the perfect cell's highest level, moved by r²SCAN's step from its k-point to the true top, and the gap of 1.7 eV is HSE06's by our DFT code. These values leave out spin–orbit coupling, which narrows the ground state's gap by 0.04 eV.", "As the Fermi level rises through the gap, the defect's charge seems to go from +1 to −1. (+1/−1) isn't settled: at a charge of 0, the search for a trapped hole found only one that has at most a quarter of its orbital on any one atom, and whose depth this method can't give. Whatever that state's energy, the charges +1 and −1 cross 0.14 eV above the valence-band top and 1.54 eV below the conduction-band bottom, so the acceptor level is at least that deep. The charge of +1 may not be stable at all, since the state at a charge of 0 may lie lower.", "Counting from the valence-band top, the study from r²SCAN+rVV10's energies, in the same gap, has (+1/−1) unsettled at 0.15 eV.", "At a charge of −1, it has 3 Sb at 2.11 Å, where Se had 3 Sb at 2.67 to 2.79 Å, and lies 0.7 Å off the site. At a charge of +1, it has 3 Sb at 2.01 to 2.15 Å, where Se had 3 Sb at 2.67 to 2.79 Å, and lies 0.5 Å off the site, and one Sb atom has moved 0.7 Å towards the defect's site."]}, "run_times": {"this_property": ["Our DFT code, r²SCAN single point, 2 runs (40 atoms): 12 s (12 k-points) and 31 s (45 k-points) on 16 vCPUs (AMD EPYC).", "Our DFT code, r²SCAN single point with band energies, 6 runs (40 atoms): from 18 s (12 k-points, bands at 15 k-points) to 62 s (12 k-points, bands at 69 k-points) on 16 vCPUs (AMD EPYC), summing to 3.8 min.", "Our DFT code, HSE06 single point with band energies (40 atoms, 6 k-points, bands at 5 k-points): 7.8 min on 32 vCPUs (AMD EPYC).", "Our DFT code, r²SCAN DFPT Γ-point phonons, permittivity and Born charges with their ground state (40 atoms, 24 k-points, further k-points of its own for the field's response): 13 min on 16 vCPUs (AMD EPYC).", "Our DFT code, r²SCAN DFPT Γ-point phonons with their ground state (40 atoms, 90 k-points): 33 min on 16 vCPUs (AMD EPYC).", "pydefect, finite-size charge corrections, 17 runs: 2 to 4 s each on 4 vCPUs, summing to 54 s.", "Its runs, timed or not, include those on the perfect crystal, and the semilocal search for the defect's structures."]}}